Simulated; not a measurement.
{"title": "A matched pair for the selective deposition of Mo: MoCl₅, with IMe as the inhibitor, on Mo(110) and on Si₃N₄", "precursor": "MoCl₅ [molybdenum pentachloride]", "inhibitor": "IMe [1,3-dimethylimidazol-2-ylidene]", "co-reactant": "H₂ [hydrogen]", "series": ["Selective deposition: MoCl₅ [molybdenum pentachloride], after each inhibitor, on two surfaces. The first is bare Mo(110), and the second is amorphous Si₃N₄ with 4.3 NH₂ and 4.3 NH per nm²"], "method": "Plane-wave PAW DFT, on periodic slabs. Learned potentials quenched any glass and proposed the poses and paths, and r²SCAN+rVV10 refined the lowest, so it gives the structures, bond lengths and charges. The other functionals' energies are single points on those structures, with hybrids only where the slab has a gap. A lower pose or path may exist, and only a few sorts of first reaction were searched. On a layer those were up to three sorts at what is left of the surface, and one attack on the inhibitor.", "known_errors": "Such calculations failed our test of whether they predict a measured selectivity. A kinetic rule, which we fixed beforehand, turned their energies into a call of growth on one surface, on the other, or with no selectivity. It was right for 22 of 50 published cases (44%), where always saying “no selectivity” is right for 25. Of the 25 selective cases it got 6 and had 3 backwards, and it called 9 of the other 25 selective. Where all the functionals agreed it was right for 19 of 38. On 24 further cases it got 11, as does that same guess. This tests the slabs, the energies and that rule together, and says nothing of any one energy's accuracy. The simpler comparisons of rates that are given here weren't tested themselves, and neither they nor the methods' agreement should be read as a forecast of whether or where a film grows. Each surface is one small, ideal patch, which is taken to stay as it is. A rate is that of the most reactive site that was found, however scarce, so a face with few such sites can seem as reactive as one with many. Steps, grain boundaries, dirt, later reactions, the precursor's decomposition in the gas and the growth of nuclei are left out, so a ratio of first steps' rates isn't a film's selectivity. This method's transition states missed our check against measurements: r²SCAN+rVV10 put 18 of 19, mostly of small molecules on silicon and metals, lower against the gas than experiments do, and was off by 0.38 eV on average (76% of their mean size, or 3.7 decades in a rate at 250 °C), and rev-vdW-DF2 by 0.30 eV (59%). A second check judged r²SCAN+rVV10's mean errors by pass marks that we fixed beforehand. Its measurements are mostly of small molecules, and its desorptions mostly of weakly bound ones, near 200 K. The 55 free-energy barriers to desorption from metals were 22% off, mostly too high, which passes, but is no better than guessing one value for all (rev-vdW-DF2 was 30% off, mostly too low, and misses). Without Au and Ag r²SCAN+rVV10's error is 32%, which would miss. The 31 on bare oxides and graphite were 18% off, which passes (rev-vdW-DF2 was 29% off, and misses). The 20 prefactors of desorption were 1.5 decades off, mostly too high, which only just passes, but is no better than guessing one value for all. The 16 free-energy barriers to a first reaction on metals were 26% off, mostly too low, which misses (rev-vdW-DF2 was 26% off, mostly too low, and misses). The 14 free-energy barriers to a layer's decomposition on metals were 51% off, mostly too high, which misses, and is no better than guessing one value for all (rev-vdW-DF2 was 50% off, and misses). The worst was four times too high, in a perfect layer that left its fragments no free site, and 3 more layers gave no value. The 10 chances that a precursor reacts at a collision were 4.2 decades off, too high in 8, which misses, and is no better than guessing one value for all (rev-vdW-DF2 was 4.0 decades off, too high in 8, and misses). About half of those references are our estimates from the dose that saturates a face, whereas the calculation is for its best site. The 12 chances that H₂ or CH₄ reacts at a collision with a metal were 1.6 decades off, too high in 12, which passes (rev-vdW-DF2 was 1.0 decades off, too high in 10, and passes). The 43 full layers' densities were 27% off, which misses. On metals the outcome was right for 42 of 43 molecules that react on heating, and 18 of 27 that leave whole, which misses. Another 5 of its slowest cases hadn't ended. No rate was checked for a precursor of Mo, Ru or Hf, on a native oxide, or for any precursor on a layer. The Si₃N₄ slab isn't in its lowest form. The values here count from the slab as it was prepared, unless they say otherwise.", "definitions": "Energies are electronic ones, in eV, with no zero-point term. A binding energy, a top and a reaction energy count from the surface and the molecule apart, and are negative where they lie lower. A reaction's top is its highest saddle, or what stands in for one, and its products may lie higher still. Its barrier is that top above the whole molecule's bound state, as it's given. No barrier was searched between that state and the gas or a path's start, so the desorption barrier is taken as the binding's size. A reaction's values are those of the site where its path was followed, and its product may lie lower at another. A table of the fastest reaction's rates takes each method's own fastest at each temperature. But on a layer each reaction's way in from the gas was followed too, and gives the top where it's the harder step. A layer's loss counts from the intact layer, with any co-reactant apart. It's that of one of the better-held molecules, so a weaker one may go sooner, and the last ones later. A method that has no value for it is given r²SCAN+rVV10's in the fates. Those and the uptakes are a freshly dosed layer's, before any co-reactant. A star marks what is bound to the surface, and ·H a molecule or ligand that has taken up a hydrogen.", "rates": {"about": "Rates are by transition-state theory, from each named method's energies on r²SCAN+rVV10's structures, with a value for each temperature. The spread is the range of the methods' logarithms. rev-vdW-DF2 and optB88-vdW are close kin, so their agreement shows little. Gases are ideal, with their translation, rigid rotation, symmetry number and spin. Calculated vibrations are r²SCAN+rVV10's harmonic ones, of the whole molecule and of the surface's light atoms that it engages. A small imaginary one counts as real, and any under 50 cm⁻¹ is raised to that. Vibrations from the clean face are r²SCAN+rVV10's harmonic ones for the same sort of state without the inhibitor, so they leave out any entropy that crowding takes. Estimated vibrations come from a rule of ours, which turns a gas's rigid motions into soft vibrations and is fitted to calculated ones, so their prefactors are only typical ones. On 919 calculated states, most of them outside that fit, it misses the free energy's thermal part by 12% on average (about 13-fold in a rate at 280 °C), and by far more with bulky ligands, so it's shifted to match a like calculated state where there is one. Every site is taken to cover 0.2 nm², to match the calculated one, to ignore its neighbours and to trap each molecule that strikes it while it's empty. Desorption follows from that by detailed balance. “At once” marks a constant over kT/h, about 10¹³ s⁻¹, where this theory fails and no spread is given. A reaction's rate is how fast an unreacted site is converted for good, if that were its only reaction. A product can fall back until its by-product leaves, or until a further step uses it up, which is assumed to take a second. Only the time that a site spends unreacted is counted, so a rate can exceed that step's. A reaction with no barrier, whose product lies below the bound molecule, is taken straight from the gas, with no wait as that molecule, so its rate is an upper limit. A layer's group that leaves as a molecule counts as lost only once it's in the gas. An H atom that splits off an arriving molecule on a metal is assumed not to return. The rate includes the wait for a molecule, so it can't exceed the collisions, and methods that all reach that limit may still differ on the barrier. Tunnelling, other conformers and a weakly bound molecule's free gliding are left out, so the spread isn't the whole error. These are single steps on an ideal face, and not rates of growth.", "celsius": [250, 400, 550], "pressures_Pa": {"inhibitor": 100, "co-reactant": 100}}, "surfaces": {"Mo(110)": {"is": "bare Mo(110)", "work_function_eV": {"r²SCAN+rVV10": 4.74}}, "Si₃N₄": {"is": "amorphous Si₃N₄ with 4.3 NH₂ and 4.3 NH per nm²", "note": "This is one patch of 1.2 nm² of one glass, whose sites differ from each other and from other patches'. Its top has tetrahedra that share an edge, which may be unusually reactive.", "slab's_band_edges_from_the_vacuum_eV": {"r²SCAN+rVV10": {"highest_filled": -4.53, "lowest_empty": -0.76}, "HSE06-D3(BJ)": {"highest_filled": -5.15, "lowest_empty": -0.75}}}}, "precursor_on_the_clean_surfaces": {"Mo(110)": {"cell": "1.12 nm², 64 atoms before the gas, 3×3 k-points and 510 eV", "doubts": ["Some of these results are doubtful; see the notes after them."], "whole_molecule": {"held_by": "4 bonds between its Mo and the face's Mo and 8 bonds between its Cl and the face's Mo", "shortest_distances_Å": {"its Mo to the face's Mo": 2.58, "its Cl to the face's Mo": 2.41}, "its_most_stretched_bond": "Mo–Cl, by 16%", "bader_charge_of_the_bound_molecule_e": -1.8, "binding_energy_eV": {"r²SCAN+rVV10": -6.78, "rev-vdW-DF2": -6.31, "optB88-vdW": -6.23, "spread": "0.55 eV (8%)"}, "vibrations": "calculated", "desorption": {"log10_prefactor_per_second_at_400_C": 17.4, "log10_rate_constant_per_second": {"r²SCAN+rVV10": [-46.6, -32.3, -23.3], "rev-vdW-DF2": [-42.0, -28.8, -20.4], "optB88-vdW": [-41.3, -28.2, -19.9], "spread": [5.3, 4.1, 3.4]}}}, "fastest_reaction_by_r²SCAN+rVV10_at_400_C": {"equation": "MoCl₅ → MoCl₄* + Cl*", "doubts": ["Some of these results are doubtful; see the notes after them."], "sort": "scission of its Mo–Cl bond", "bader_charge_of_the_gas's_atoms_at_its_end_e": -2.19, "reaction_energy_eV": {"r²SCAN+rVV10": -7.56, "rev-vdW-DF2": -6.98, "optB88-vdW": -6.85, "spread": "0.71 eV (9%)"}, "vibrations": "calculated", "notes_on_the_results": {"doubts": ["No barrier was found on the path to its product, so its rate is an upper limit."]}}, "notes_on_the_results": {"doubts": ["The search for poses also met a reacted state (MoCl₅ → MoCl₃* + Cl* + Cl*) at about -7.7 eV in r²SCAN+rVV10, below the bound molecule and every product on the surface that is given. No path to it is given, so the molecule may be held more firmly than these values and rates suggest."]}}, "Si₃N₄": {"cell": "1.16 nm², 105 atoms before the gas, 1×1 k-points and 510 eV", "doubts": ["Some of these results are doubtful; see the notes after them."], "whole_molecule": {"held_by": "1 bond between its Mo and the face's N and 2 hydrogen bonds between its Cl and the face's H", "shortest_distances_Å": {"its Mo to the face's N": 1.88, "its Cl to the face's H": 2.08}, "its_most_stretched_bond": "Mo–Cl, by 10%", "bader_charge_of_the_bound_molecule_e": -0.68, "binding_energy_eV": {"r²SCAN+rVV10": -2.49, "rev-vdW-DF2": -2.27, "optB88-vdW": -2.47, "HSE06-D3(BJ)": -2.83, "spread": "0.56 eV (22%)"}, "vibrations": "calculated", "desorption": {"log10_prefactor_per_second_at_400_C": 18.3, "log10_rate_constant_per_second": {"r²SCAN+rVV10": [-4.3, 0.8, 3.9], "rev-vdW-DF2": [-2.2, 2.4, 5.2], "optB88-vdW": [-4.1, 0.9, 4.1], "HSE06-D3(BJ)": [-7.5, -1.8, 1.9], "spread": [5.3, 4.2, 3.3]}}}, "fastest_reaction_by_r²SCAN+rVV10_at_400_C": {"equation": "N–H* + MoCl₅ → N–MoCl₄* + HCl", "sort": "exchange of its Cl with the face's N–H", "lengths_at_its_top_Å": {"N–H, parting": 3.25, "Mo–Cl, parting": 3.53, "Mo–N, forming": 1.92}, "vibrations": "calculated", "log10_prefactor_per_second_at_400_C": 12.4, "notes_on_the_results": {"doubts": ["At its path's end the HCl has given its proton to another atom, so its desorption energy includes its forming again."]}}, "other_reactions": [{"equation": "MoCl₅ → MoCl₅*, with new covalent bonds", "r²SCAN+rVV10": {"reaction_energy_eV": -1.59}, "notes_on_the_results": {"doubts": ["At 400 °C its product mostly falls back."]}}], "notes_on_the_results": {"doubts": ["One of the face's protons moved to, or well towards, another atom under the bound molecule. The binding includes that, and no barrier to it was searched for."]}}}, "inhibitor_on_the_clean_surfaces": {"Mo(110)": {"cell": "1.12 nm², 64 atoms before the gas, 3×3 k-points and 510 eV", "whole_molecule": {"held_by": "7 bonds between its C and the face's Mo and 2 bonds between its N and the face's Mo", "shortest_distances_Å": {"its C to the face's Mo": 2.12, "its N to the face's Mo": 2.11}, "its_most_stretched_bond": "C–C, by 8%", "bader_charge_of_the_bound_molecule_e": -1.12, "binding_energy_eV": {"r²SCAN+rVV10": -3.68, "rev-vdW-DF2": -3.39, "optB88-vdW": -3.26, "spread": "0.42 eV (11%)"}, "vibrations": "calculated", "desorption": {"log10_prefactor_per_second_at_400_C": 18.8, "log10_rate_constant_per_second": {"r²SCAN+rVV10": [-16.1, -8.3, -3.3], "rev-vdW-DF2": [-13.3, -6.1], "optB88-vdW": [-12.0, -5.1, -0.7]}}}, "fastest_reaction_by_r²SCAN+rVV10_at_400_C": {"equation": "IMe → C₅H₇N₂* + H*, by C–H scission", "doubts": ["Some of these results are doubtful; see the notes after them."], "sort": "scission of one of its C–H bonds", "lengths_at_its_top_Å": {"C–H, parting": 1.51}, "bader_charge_of_the_gas's_atoms_at_its_end_e": -1.9, "barrier_eV": {"r²SCAN+rVV10": 0.97, "rev-vdW-DF2": 0.94, "optB88-vdW": 1.01, "spread": "0.07 eV (7%)"}, "top_eV": {"r²SCAN+rVV10": -2.71, "rev-vdW-DF2": -2.45, "optB88-vdW": -2.25, "spread": "0.46 eV (17%)"}, "reaction_energy_eV": {"r²SCAN+rVV10": -4.09, "rev-vdW-DF2": -3.69, "optB88-vdW": -3.46, "spread": "0.63 eV (15%)"}, "vibrations": "calculated", "log10_prefactor_per_second_at_400_C": 12.9, "notes_on_the_results": {"doubts": ["By r²SCAN+rVV10 at 400 °C its H could return within a second, so its rate holds only if that H is carried off.", "Its reaction energy is that of a lower form of the product, to which no way was calculated."]}}, "log10_rate_of_the_fastest_reaction_per_site_per_second": {"r²SCAN+rVV10": [4.8, 5.3, 5.3], "rev-vdW-DF2": [5.0, 5.3, 5.3], "optB88-vdW": [4.6, 5.3, 5.3], "spread": [0.4, 0.0, 0.0]}}, "Si₃N₄": {"cell": "1.16 nm², 105 atoms before the gas, 1×1 k-points and 510 eV", "whole_molecule": {"held_by": "2 hydrogen bonds between its C and the face's H", "shortest_distances_Å": {"its C to the face's H": 2.24}, "bader_charge_of_the_bound_molecule_e": 0.03, "binding_energy_eV": {"r²SCAN+rVV10": -0.96, "rev-vdW-DF2": -0.89, "optB88-vdW": -1.07, "HSE06-D3(BJ)": -1.02, "ωB97M-V": -1.01, "spread": "0.18 eV (19%)"}, "vibrations": "calculated", "desorption": {"log10_prefactor_per_second_at_400_C": 16.1, "log10_rate_constant_per_second": {"r²SCAN+rVV10": [8.3, 11.1], "rev-vdW-DF2": [8.9, 10.5, 11.5], "optB88-vdW": [7.1, 9.1, 10.4], "HSE06-D3(BJ)": [7.7, 9.6, 10.7], "ωB97M-V": [7.7, 9.6, 10.8]}}}, "fastest_reaction_by_r²SCAN+rVV10_at_400_C": {"equation": "N–H* + IMe → N* and (IMe·H)*", "doubts": ["Some of these results are doubtful; see the notes after them."], "sort": "protonation of its carbene by the face's N–H", "lengths_at_its_top_Å": {"N–H, parting": 1.42, "H–C, forming": 1.3}, "bader_charge_of_the_gas's_atoms_at_its_end_e": 0.49, "barrier_eV": {"r²SCAN+rVV10": 0.46, "optB88-vdW": 0.46, "HSE06-D3(BJ)": 0.48, "ωB97M-V": 0.63}, "top_eV": {"r²SCAN+rVV10": -0.5, "rev-vdW-DF2": -0.48, "optB88-vdW": -0.61, "HSE06-D3(BJ)": -0.54, "ωB97M-V": -0.38, "spread": "0.23 eV (46%)"}, "reaction_energy_eV": {"r²SCAN+rVV10": -0.59, "rev-vdW-DF2": -0.55, "optB88-vdW": -0.71, "HSE06-D3(BJ)": -0.63, "ωB97M-V": -0.56, "spread": "0.16 eV (27%)"}, "vibrations": "calculated", "log10_prefactor_per_second_at_400_C": 11.3, "notes_on_the_results": {"doubts": ["By r²SCAN+rVV10 at 400 °C its product mostly falls back, so its rate rests on the assumed further step, and would be higher if that is quicker."]}}, "log10_rate_of_the_fastest_reaction_per_site_per_second": {"r²SCAN+rVV10": [-8.0, -9.0, -9.6], "rev-vdW-DF2": [-8.3, -9.3, -9.9], "optB88-vdW": [-6.9, -8.2, -8.9], "HSE06-D3(BJ)": [-7.6, -8.7, -9.4], "ωB97M-V": [-8.3, -9.2, -9.8], "spread": [1.1, 1.0]}}}, "inhibitor_layers": {"Mo(110)": {"form": "a layer of C₅H₇N₂ from IMe, held by C–Mo and N–Mo bonds (IMe → C₅H₇N₂* + ½ H₂)", "molecules_in_the_cell": 4, "molecules_per_nm2": 2.6, "height_Å": 4.5, "bonds_to_the_face": {"C–Mo": {"for_each_molecule": 7.5, "mean_Å": 2.4}, "N–Mo": {"mean_Å": 2.15}}, "share_of_the_face_hidden_from_above": 0.88, "widest_opening_with_one_missing_Å": 3.8, "energy_of_adding_the_first_eV": {"r²SCAN+rVV10": -3.37, "rev-vdW-DF2": -3.12, "optB88-vdW": -2.92, "spread": "0.45 eV (13%)"}, "loss_by_H₂": {"equation": "C₅H₇N₂* + H₂ → IMe + H*", "doubts": ["Some of these results are doubtful; see the notes after them."], "top_eV": {"r²SCAN+rVV10": 0.61, "rev-vdW-DF2": 0.67, "optB88-vdW": 0.69, "spread": "0.08 eV (13%)"}, "note": "In r²SCAN+rVV10 its top is crossed far faster than this, and the rate is set by the escape of what leaves.", "reaction_energy_with_the_by_product_adsorbed_eV": {"r²SCAN+rVV10": -0.88, "rev-vdW-DF2": -0.79, "optB88-vdW": -0.83, "spread": "0.09 eV (10%)"}, "reaction_energy_with_the_by_product_in_the_gas_eV": {"r²SCAN+rVV10": 2.07, "rev-vdW-DF2": 1.91, "optB88-vdW": 1.78, "spread": "0.29 eV (14%)"}, "the_same_with_the_product_settled_to_a_lower_form_which_the_rates_do_not_use_eV": {"r²SCAN+rVV10": 1.84, "rev-vdW-DF2": 1.67, "optB88-vdW": 1.53, "spread": "0.31 eV (17%)"}, "vibrations": "calculated", "notes_on_the_results": {"doubts": ["Its saddle is very loose, or another motion's.", "The layer is crowded, in that its weakest molecule gains 1.3 eV less than a lone one in r²SCAN+rVV10. Any one molecule's loss can relieve that, so a fast loss may only thin the layer."]}}}, "Si₃N₄": {"no_layer": "No layer was built, since by r²SCAN+rVV10 the whole molecule leaves within a second even at 100 °C, and no reaction that was found would leave a lasting product within an hour at 1 kPa and up to 400 °C."}}, "precursor_on_a_full_layer": {"Mo(110)": {"cell": "1.54 nm², with 144 atoms in the slab and its layer, 2×2 k-points and a cutoff of 510 eV", "not_searched": ["No further reaction was searched, since in the learned potential the precursor reacts freely with the face itself.", "The products of scission of its Mo–Cl bond didn't keep their bonds as DFT relaxed them."], "whole_molecule": {"held_by": "bonding of its Mo to an inhibitor's C and bonding of its Cl to the face's Mo", "shortest_distances_Å": {"its Cl to the face's Mo": 2.51, "its Mo to an inhibitor's C": 2.18}, "height_of_its_Mo_above_the_undisturbed_layer's_highest_heavy_atom_Å": -0.3, "binding_energy_eV": {"r²SCAN+rVV10": -3.51, "rev-vdW-DF2": -2.76, "optB88-vdW": -3.02, "spread": "0.75 eV (21%)"}, "vibrations": "estimated", "desorption": {"log10_prefactor_per_second_at_400_C": 18.1, "log10_rate_constant_per_second": {"r²SCAN+rVV10": [-14.4, -7.2, -2.6], "rev-vdW-DF2": [-7.3, 2.0], "optB88-vdW": [-9.8, -3.5, 0.4]}}}, "fastest_reaction_by_r²SCAN+rVV10_at_400_C": {"equation": "MoCl₅ → its products* (Mo–Cl parted)", "doubts": ["Some of these results are doubtful; see the notes after them."], "sort": "the reaction of a pose as DFT relaxed it", "reaction_energy_eV": {"r²SCAN+rVV10": -2.81, "rev-vdW-DF2": -2.07, "optB88-vdW": -2.33, "spread": "0.74 eV (26%)"}, "vibrations": "estimated", "notes_on_the_results": {"doubts": ["No barrier was found on the path to its product. By r²SCAN+rVV10 at 400 °C its product mostly falls back, so its rate rests on the assumed further step, and would be higher if that is quicker.", "That nothing hinders its way from the gas is the learned potential's finding alone."]}}, "log10_rate_of_the_fastest_reaction_per_site_per_second": {"r²SCAN+rVV10": [-6.8, -5.3, -4.3], "rev-vdW-DF2": [-6.7, -5.2, -4.3], "optB88-vdW": [-6.7, -5.2, -4.3], "spread": [0.1, 0.1, 0.0]}}}, "precursor_on_a_layer_with_one_molecule_missing": {"Mo(110)": {"cell": "1.54 nm², with 130 atoms in the slab and its layer, 2×2 k-points and a cutoff of 510 eV", "not_searched": ["No further reaction was searched, since in the learned potential the precursor reacts freely with the face itself."], "whole_molecule": {"held_by": "bonding of its Mo to the face's Mo and bonding of its Cl to the face's Mo", "shortest_distances_Å": {"its Mo to the face's Mo": 2.6}, "height_of_its_Mo_above_the_undisturbed_layer's_highest_heavy_atom_Å": -1.2, "bader_charge_of_the_bound_molecule_e": -2.19, "binding_energy_eV": {"r²SCAN+rVV10": -5.79, "rev-vdW-DF2": -5.27, "optB88-vdW": -5.15, "spread": "0.64 eV (11%)"}, "vibrations": "estimated", "desorption": {"log10_prefactor_per_second_at_400_C": 18.1, "log10_rate_constant_per_second": {"r²SCAN+rVV10": [-36.4, -24.2, -16.5], "rev-vdW-DF2": [-31.4, -20.3, -13.4], "optB88-vdW": [-30.3, -19.5, -12.7], "spread": [6.1, 4.7, 3.8]}}}, "fastest_reaction_by_r²SCAN+rVV10_at_400_C": {"equation": "MoCl₅ → its products* (Mo–Cl parted)", "doubts": ["Some of these results are doubtful; see the notes after them."], "sort": "the reaction of a pose as DFT relaxed it", "reaction_energy_eV": {"r²SCAN+rVV10": -6.22, "rev-vdW-DF2": -5.7, "optB88-vdW": -5.66, "spread": "0.56 eV (9%)"}, "vibrations": "estimated", "notes_on_the_results": {"doubts": ["No barrier was found on the path to its product, so its rate is an upper limit.", "That nothing hinders its way from the gas is the learned potential's finding alone."]}}, "log10_rate_of_the_fastest_reaction_per_site_per_second": {"r²SCAN+rVV10": [4.1, 4.1, 4.0], "rev-vdW-DF2": [4.1, 4.1, 4.0], "optB88-vdW": [4.1, 4.1, 4.0], "spread": [0.0, 0.0, 0.0]}, "other_reactions": [{"equation": "MoCl₅ → MoCl₄* + Cl*", "r²SCAN+rVV10": {"top_eV": -5.75, "reaction_energy_eV": -5.92}, "notes_on_the_results": {"doubts": ["At 400 °C its product mostly falls back."]}}]}}, "comparison": {"about": "These are calculated steps on ideal slabs, and no forecast of whether or where a film grows, even where the methods agree. A rule that we built on such steps called 22 of 50 published cases of selective deposition rightly (44%), where always saying “no selectivity” gets 25. What follows comes from the same states as the rates above. The precursor's uptake is how often an empty site gains it for at least a second. Where the bound molecule stays that long, every collision is assumed to count, less any that a calculated saddle before that state turns back. Otherwise it's the collisions times the chance of its likeliest reaction that leaves its central atom there. It has a range where a product can fall back or carry that atom off, or where the whole molecule, if it ignored its neighbours, would fill most sites but leaves within a second, as the further step that uses that state up takes a second or no time. Where r²SCAN+rVV10 has a by-product leave within that second, its calculated exit is the further step, and gives no range. By our own criterion the inhibitor stays where a lone molecule takes the layer's form within 100 s at 100 Pa, and then can't return to the gas within a second. A form that loses an H to a metal, or an acidic one to a bare metallic nitride's N or a metal's adsorbed O (whose hop to the metal is assumed), stays instead unless it's over 0.2 eV uphill in free energy, with that H adsorbed or gone as H₂ at 0.1 Pa, and always where we lack the H's energy. The layer is then taken to be complete, unless heat removes one of its molecules, or takes one over the top of a scission on a metal (other than a β hydrogen's), within a second, which may only thin it, and the precursor then has no rate. Nor has it where a form that wouldn't last crosses such a top, or loses one of two fragments other than H, sooner than it returns to the gas. Otherwise, where no form stays the surface is taken to be clean, though a few molecules may still break there, and where only another form does, whose layer wasn't calculated, the precursor has no rate. A layer is full by our own cut-off on what a further molecule gains, and a missing molecule's site is as it was before the inhibitor came. Further bonds, cross-links and reactions of a molecule's leftover ligands are left out, and only a few sorts of loss were searched. A form that has given off a by-product is assumed not to return, though on a hydroxylated oxide it might, by taking a neighbouring OH's proton.", "the_inhibitor's_fate": {"Mo(110)": {"note": "These leave out its decomposition, which has no calculated rate.", "r²SCAN+rVV10": ["stays unless it decomposes", "stays unless it decomposes", "stays unless it decomposes"], "rev-vdW-DF2": ["stays unless it decomposes", "stays unless it decomposes", "stays unless it decomposes"], "optB88-vdW": ["stays unless it decomposes", "stays unless it decomposes", "stays unless it decomposes"]}, "Si₃N₄": {"r²SCAN+rVV10": ["doesn't stay", "doesn't stay", "doesn't stay"], "rev-vdW-DF2": ["doesn't stay", "doesn't stay", "doesn't stay"], "optB88-vdW": ["doesn't stay", "doesn't stay", "doesn't stay"], "HSE06-D3(BJ)": ["doesn't stay", "doesn't stay", "doesn't stay"], "ωB97M-V": ["doesn't stay", "doesn't stay", "doesn't stay"]}}, "log10_of_the_precursor's_uptake_on_Mo(110)_over_that_on_Si₃N₄": {"without the inhibitor": {"r²SCAN+rVV10": [0.0, 0.1, 0.5], "rev-vdW-DF2": [0.0, 0.5, "0.4 to 1.4"], "optB88-vdW": [0.0, 0.0]}}, "at_400_C": {"the inhibitor": "By r²SCAN+rVV10, on Mo(110) the inhibitor stays unless it decomposes, and on Si₃N₄ it doesn't stay. On Mo(110) no rate is given for the layer's loss by heat. The film's own surface is like Mo(110), so in this model further doses of the inhibitor would fare on the film as they do there.", "without the inhibitor": "By r²SCAN+rVV10, on Mo(110) the precursor binds by 6.8 eV and stays, and is assumed to be taken up at every collision, which is an upper limit, as any barrier on its way in is left out. On Si₃N₄ the precursor is taken up by reacting (N–H* + MoCl₅ → N–MoCl₄* + HCl), at about 10^4 s⁻¹. On Si₃N₄ that uptake is an empty site's, but most sites hold the whole molecule, and so react at about 10^2 s⁻¹. Its calculated uptake is within tenfold on the two by all 3 methods. It's over 1 s⁻¹ on both by all 3 methods."}}, "run_times": {"about": "Measured hours of all the calculations that this pair draws on, most of which other records share. A card is a GPU.", "programs": ["dft", "dft", "PET-MAD-S 1.6.0", "simple-dftd3 1.7"], "r²SCAN+rVV10": {"core_hours": 923.58}, "rev-vdW-DF2": {"core_hours": 109.29}, "optB88-vdW": {"core_hours": 89.16}, "HSE06-D3(BJ)": {"core_hours": 0.14, "card_hours": 0.08}, "ωB97M-V": {"core_hours": 0.25, "card_hours": 0.04}, "searches, and other runs": {"core_hours": 221.91, "card_hours": 0.13}}}